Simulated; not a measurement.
{"formula": "ZrTi3Mo2", "space_group": "P4/mmm", "property": "orbital make-up of the electronic states", "method": {"name": "r²SCAN, with Löwdin's projections of the states", "program": "our DFT code", "known_error": "In our tests on 61 crystals, our DFT code and VASP agreed within 0.05 eV on a centre and 1 point on a share nine times in ten, but another choice of orbitals often changes a share by 10 to 60% of itself, and typically moves a centre by 0.1 eV, or by 0.3 for an early metal's d and 0.7 for a metal's p."}, "notes": ["Our DFT code projects the states on free atoms' orbitals, made orthogonal by Löwdin's method, and our own script averages over energy, so counts and shares are approximate.", "A shell's centre is the mean energy of the middle 80% of its filled states, over all its element's atoms, and its marks are the means around their 10% and 90% points. Its count includes its share of the bonds, so a formally empty shell has one too.", "Energies are from the Fermi level, and states are counted down to −17 eV. A shell may have gaps between its marks, so its centre is a mean and needn't be a level. Weight in a distant band can pull a mark far out, and the centre too.", "Densities of states are of both spins, and are converged to about 5%, except beside narrow peaks and in dips. Those at the Fermi level are averaged over about 0.1 eV, so beside a steep edge they take in its tail.", "The rest of the states lies in shells that aren't named, such as most elements' outer s, or in no orbital, as between the atoms. Most metals' empty p shells aren't projected on, so their neighbours' counts and shares take in part of that weight."], "structure": {"cell": {"a": 3.227, "c": 9.956}, "sites": [["Zr", "1a", 0, 0, 0], ["Ti", "1d", 0.5, 0.5, 0.5], ["Ti", "2h", 0.5, 0.5, 0.2038], ["Mo", "2g", 0, 0, 0.339]], "relaxed_in": "r²SCAN", "starting_structure": "a calculated one from the Alexandria database"}, "values": {"filled_shells": {"Zr 4d": {"electrons_per_atom": 3.2, "centre_eV": -1.35, "lower_mark_eV": -2.9, "upper_mark_eV": -0.2}, "Ti 3d": {"electrons_per_atom": 2.8, "centre_eV": -1.39, "lower_mark_eV": -3.0, "upper_mark_eV": -0.2}, "Mo 4d": {"electrons_per_atom": 5.5, "centre_eV": -1.72, "lower_mark_eV": -3.2, "upper_mark_eV": -0.4}}, "states_at_the_fermi_level_per_eV_per_atom": 1.55, "mean_states_per_eV_per_atom_in_ranges_from_the_fermi_level": {"−1.5 to 0 eV": 1.42, "−0.3 to 0 eV": 1.68, "0 to 0.3 eV": 1.29, "0 to 1.5 eV": 0.85}, "shares_at_the_fermi_level_percent": {"Ti 3d": 44, "Mo 4d": 26, "Zr 4d": 18, "the rest": 12}, "states_at_the_fermi_level_per_eV_per_atom_of_its_element": {"Zr 4d": 1.64, "Ti 3d": 1.36, "Mo 4d": 1.21}}, "ground_state": {"method": "r²SCAN", "program": "our DFT code", "energy_above_hull_meV_per_atom": 83, "magnetic_order": "none"}, "notes_on_the_results": {"notes": ["Within 1.5 eV of the Fermi level the density of states, per eV and atom and averaged over about 0.1 eV, is highest (1.75) at −0.20 eV. It stays above half of that from −1.88 to +0.78 eV, which reaches beyond those 1.5 eV. Within 1.5 eV of the Fermi level it is lowest (0.56) at +1.15 eV."]}, "run_times": {"this_property": ["Our DFT code, r²SCAN single point with density of states (6 atoms, 484 k-points, 2,800-point k-mesh for the density of states): 20 s on 4 vCPUs (AMD EPYC)."]}}